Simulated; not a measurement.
{"formula": "Ca2PtSi3", "space_group": "Fmmm", "property": "optical response and colour of a metal", "method": {"name": "r²SCAN", "program": "dft", "known_error": "In our tests on 21 metals, its reflectance near 633 nm missed the measured one by 4 percentage points in the median, but by 19 to 28 in copper, TiN and AuAl₂, and in an earlier test by 38 in VN."}, "notes": ["The spectrum is that of independent particles, without local fields or spin–orbit coupling. The free electrons' damping isn't calculated, but taken as 0.1 eV. The transitions between bands are smeared by 0.1 eV, and their lifetimes, which would smooth peaks and dips, are left out.", "A reflectance is a flat surface's at normal incidence, and the colour is that of its mirror reflection in daylight. They and ε are means over polarisations. The film is free-standing and has that mean ε, and the sunlight is AM1.5G. The sphere is far smaller than the wavelength, and a value for a range is a mean over photon energy.", "The lowest plasmon is taken as the first energy at which ε₁ rises through zero with an ε₂ under 2, or under 5 if that zero is sharp. The strongest peak of energy loss can lie far higher. Over 8 eV ε₁ often grazes zero, so the plasmon can be many eV wide, and another zero could have counted. Its energy hasn't been tested against measurement."], "values": {"unscreened_plasma_energy_of_free_electrons_eV": 3.21, "least_unscreened_plasma_energy_over_polarisations_eV": 2.17, "polarisation_of_plasmon_and_onset": "along c", "lowest_plasmon_eV": 14.97, "interband_onset_eV": null, "reflectance_percent": {"450 nm": 39, "550 nm": 40, "633 nm": 37, "650 nm": 36}, "permittivity_at_633_nm": {"ε1": 7.2, "ε2": 11}, "interband_ε2": {"0.5 eV": 44, "0.75 eV": 33, "1 eV": 13, "1.25 eV": 7.9, "1.5 eV": 8.1, "2 eV": 11, "3 eV": 11, "5 eV": 5.9}, "colour_CIELAB": {"L*": 69, "a*": -3, "b*": 0, "C*": 3}, "sunlight_absorbed_by_an_opaque_piece_percent": 56, "daylight_through_a_10_nm_film_percent": 34, "width_of_hyperbolic_range_eV": 0.0, "absorption_of_a_small_sphere_in_water_um2_per_um3": {"400 to 700 nm": 12, "700 to 1350 nm": 8.5}, "mean_interband_ε2_from_800_to_2500_nm": 20}, "structure": {"cell": {"a": 8.154, "b": 8.662, "c": 14.113}, "sites": [["Ca", "8f", 0.25, 0.25, 0.25], ["Ca", "8h", 0, 0.2448, 0], ["Pt", "8i", 0, 0, 0.167], ["Si", "8i", 0, 0, 0.3335], ["Si", "16n", 0.2496, 0, 0.4163]], "relaxed_in": "r²SCAN", "starting_structure": "a calculated one from the Open Quantum Materials Database"}, "ground_state": {"method": "r²SCAN", "program": "dft", "energy_above_hull_meV_per_atom": 7, "magnetic_order": "none"}, "notes_on_the_results": {"notes": ["The free electrons' plasma energy is 3.21 eV (3.5 along a, 2.2 along b and 3.8 along c). The plasmon is given for light polarised along c, where the crystal conducts best. That polarisation's ε₁ first rises through zero at 1.36 eV, but with an ε₂ of 8.0 that is too damped to count as a plasmon. The lowest zero that is sharp, or has little loss, is the plasmon at 14.97 eV.", "Up to 8 eV, the mean ε₂ of the transitions between bands has a local peak of 15 at 3.7 eV. For light polarised along c, the ε₂ of the transitions between bands is already over 1 at 0.3 eV, the lowest energy that is looked at, so no onset is given. A clear window, in which it stays under 1 just above the plasmon, is looked for only where the plasmon lies under 5 eV.", "At 633 nm, by axis, ε is 5.9 + 13i along a, 7.3 + 4.8i along b and 8.3 + 14i along c. Depending on the polarisation, it reflects 41% along a, 26% along b and 43% along c, a contrast of 17 points.", "Between 0.5 and 5 eV, a small sphere of it in water absorbs with its most prominent peak at 1.32 eV, where its cross-section for each volume is 12 μm² per μm³ and ε is −2.0 + 7.9i for the polarisation that absorbs most. By 5 eV that cross-section has risen further, to 79. The sphere's plasmon needs ε₁ near −3.5 and a small ε₂.", "From 3.62 eV to 7.10 eV, ε₁ is negative for one polarisation and positive for another, and that is the widest of several such stretches. But to count as hyperbolic it has to be larger in size than ε₂ in both, and no such range is 0.05 eV wide. Within that stretch it comes nearest at 4.32 eV, where ε is −4.1 + 9.6i along a, 3.3 + 7.6i along b and −5.6 + 9.1i along c.", "The remaining notes are on the crystal's structure and ground state.", "The crystal lies 7 meV per atom above another structure of this formula, one built by analogy with a form of Ca₂PtGe₃, in space group P6/mmm."]}, "run_times": {"this_property": ["r²SCAN single point with independent-particle optics (12 atoms, 243 k-points, 102 empty bands, k·p interpolation between the k-points): 26 min on 4 vCPUs (AMD EPYC)."]}}